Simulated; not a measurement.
{"formula": "Tm2CdS4", "space_group": "Fd-3m", "property": "relaxed structure and ground state", "method": {"name": "HSEsol", "program": "our DFT code", "in_general": "The crystal is relaxed with density functional theory in our DFT code, a plane-wave PAW code, using HSEsol, a hybrid of PBEsol with a quarter of exact exchange at short range, with spin. DFT starts from a learned potential's guess (PET-MAD or PET-OMat) where that lies near the starting structure, and from the starting structure too where the guess goes far. A few collinear magnetic orders are tried wherever a moment survives, and the relaxation keeps the starting symmetry unless such an order lowers it. All this is at 0 K, for perfectly ordered crystals, without zero-point energy, spin–orbit coupling, a Hubbard U or long-range dispersion forces. Here r²SCAN relaxes each crystal first and searches its magnetic orders. HSEsol then relaxes it again on a coarser k-mesh, and its energy is corrected to the usual mesh by the change that r²SCAN shows between the two. In HSE06, where we tested it, that leaves an error of about 2 meV per atom in an insulator, and up to 20 in a metal. Where both functionals give a crystal no moments and a gap of over 0.15 eV, and r²SCAN shows that the coarser mesh displaces its structure, that is corrected in the same way.", "caveats": ["Tm's empty 4f level may really lie below the conduction band, and narrow the gap.", "Holding 4f in the core can leave false steps in formation energy against La and Lu, which keep it in the valence. We haven't measured them in HSEsol. A frozen 4f shell overstates the lanthanides' contraction. In our r²SCAN tests against measured cells, insulators' volumes were typically 2% too large with Pr or Nd and 1 to 2% too small with Dy to Tm, against 0.5% too large with Y, La or Lu.", "HSEsol keeps HSE06's screening length, which HSE06's authors chose partly by its agreement with 13 solids' measured band gaps, and this crystal may have been among them.", "Our PAW files hold the 4f electrons of Tm in the core, as those of a trivalent ion, so its 4f moments and levels are left out unless a method treats that shell by name."]}, "notes": ["Tm is calculated as trivalent, with its 4f electrons held in the core, so their moment and levels are left out. Its PAW file is pslibrary's, regenerated by Quantum ESPRESSO 7.5's atomic code with an added f projector that was set by agreement with VASP."], "structure": {"origin_choice": 2, "cell": {"a": 11.013}, "sites": [["Tm", "16c", 0, 0, 0], ["Cd", "8b", 0.375, 0.375, 0.375], ["S", "32e", 0.2423, 0.2423, 0.2423]], "relaxed_in": "HSEsol", "starting_structure": "a calculated one from the Materials Project", "before_relaxation": {"space_group": "Fd-3m", "origin_choice": 2, "cell": {"a": 11.115}, "sites": [["Tm", "16c", 0, 0, 0], ["Cd", "8b", 0.375, 0.375, 0.375], ["S", "32e", 0.242, 0.242, 0.242]]}}, "values": {"volume_Å3_per_atom": 23.85, "density_g_per_cm3": 5.75, "formation_energy_eV_per_atom": -1.905, "band_gap_eV": 1.99, "least_direct_gap_eV": 1.99, "magnetic_order_without_4f_moments": "none"}, "notes_on_the_results": {"notes": ["Relaxed Tm₂CdS₄: space group Fd-3m, 14 atoms in the primitive cell, 23.85 Å³ per atom, 5.75 g/cm³", "Neighbours: Tm has 6 S at 2.67 Å [TmS₆ octahedron, angles 86 to 94°]. Cd has 4 S at 2.53 Å [CdS₄ tetrahedron]. S has 1 Cd at 2.53 Å and 3 Tm at 2.67 Å. The shortest Tm–Tm distance is 3.89 Å.", "Formation energy: −1.905 eV per atom, from hcp Tm (space group P6_3/mmc, with weak ferromagnetic 5d moments in HSEsol), hcp Cd (space group P6_3/mmc) and orthorhombic S₈ (space group Fddd).", "Holding 4f in the core can leave false steps in formation energy against La and Lu, which keep it in the valence. We haven't measured them in HSEsol. A frozen 4f shell overstates the lanthanides' contraction. In our r²SCAN tests against measured cells, insulators' volumes were typically 2% too large with Pr or Nd and 1 to 2% too small with Dy to Tm, against 0.5% too large with Y, La or Lu. Tm's empty 4f level may really lie below the conduction band, and narrow the gap.", "Magnetism: no moments. Tm's 4f moment is left out, since its 4f electrons are held in the core.", "r²SCAN had relaxed the crystal to 24.51 Å³ per atom.", "Band gap (HSEsol): 1.99 eV, direct, at Γ. On this structure r²SCAN's gap is 1.59 eV, and direct."]}, "run_times": {"this_calculation": ["The learned potential PET-OMat, first guess at the structure, which DFT may not use (14 atoms): 7 s on 4 vCPUs (AMD EPYC).", "Our DFT code, r²SCAN single point, 4 runs (14 atoms): from 6 s (16 k-points) to 10 s (5×5×5 k-mesh) on 4 vCPUs (AMD EPYC), summing to 34 s.", "Our DFT code, r²SCAN relaxation (14 atoms, 3×3×3 k-mesh, 5 steps): 10 s on 4 vCPUs (AMD EPYC).", "Our DFT code, HSEsol relaxation (14 atoms, 16 k-points, 5 steps): 63 s on 16 vCPUs (AMD EPYC).", "Our DFT code, r²SCAN single point with band energies, 2 runs (14 atoms, 3×3×3 k-mesh): 5 s (bands at 2 k-points) and 7 s (bands at 20 k-points) on 4 vCPUs (AMD EPYC).", "Our DFT code, HSEsol single point (14 atoms, 3×3×3 k-mesh): 57 s on 16 vCPUs (AMD EPYC).", "Together these used 36 vCPU-minutes."]}}